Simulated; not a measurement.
{"material": "amorphous Si₅₈Zn₂₇La₁₅ oxide", "family": "silicate glasses and oxynitrides", "design": {"base": "Si", "second": "La", "second_percent": 15, "third": "Zn", "third_percent": 27, "fourth": null, "fourth_percent": 0, "nitrogen": 0}, "nominal_atomic_percent": {"La": 5.65, "O": 62.34, "Si": 21.85, "Zn": 10.17}, "method": "The learned potential PET-MAD-S 1.6 cooled 6 melts of about 100 atoms (starting temperature 3700 to 4000 K) at 80 to 88 K/ps, with its pressure corrected to DFT's, to 45% of their starting temperature, and then to 300 K in a few ps. r²SCAN+rVV10 then relaxed each glass's atoms and volume at 0 K. Springs kept the hot anions from pairing. So fast a quench leaves more disorder than a real glass has, and the composition may really crystallise or unmix. VASP then calculated the cells in r²SCAN+rVV10 at one k-point, without spin. A cell counts as relaxed if no force is over 0.15 eV/Å. A learned potential proposes how the ions follow a strain or a field, and directions in which it slides are pinned. That can leave one cell's modulus a fifth too high. The moduli are Voigt's averages, an upper bound. Neighbours are counted within 1.32 times the cation's usual distance to its three nearest anions, and their means are over the cations. The mean bond length averages each kind of bond's median. The formation energy is from the elements' crystals and molecules, whose runs had their own cutoff and k-meshes, with no correction. ε∞ and the Born charges are plain r²SCAN's. The spectrum is VASP's r²SCAN+U, with a U of 3 eV on La's 4f shell, in Dudarev's form. It is of independent electrons on a 2×2×2 mesh, with the empty bands raised by HSE06's shift from r²SCAN+U's levels. Tauc's line is fitted where α is 30,000 to 200,000 per cm, and no gap is given where it ends well below the cells' lowest transitions. The index is at 633 nm, from ε∞ in a finite field, with that spectrum's dispersion.", "check_against_measurements": {"summary": "Against measurements on dense films and bulk glasses of oxides and oxynitrides, this method's mean error, and its root-mean-square error in a change, were: density 1% low and 5% (45 cases); Young's modulus 18% low and 21% (29 cases); index 1% high and 3% (34 cases); dielectric constant κ 3% low and 37% (76 cases); Tauc gap 13% low and 23% (31 cases, and 1 with no value). Over amorphous materials of all sorts, they were 1% high and 2% for 50 bond lengths, and 1% high and 13% for 53 coordination numbers. No formation energy or thermal conductivity was compared. Those cases had no U on La, so the Tauc gap and the index with it haven't been compared with measurements.", "properties": {"density": {"bar": "met", "least_change_taken_as_resolved": "12%"}, "Young's modulus": {"bar": "missed, with an error in a change of 21% (23% among films), against a bar of 11% and 64% for predicting no change", "least_change_taken_as_resolved": "26%"}, "refractive index": {"bar": "missed, with an error in a change of 4.1% among films, against a bar of 3.5% and 19% for predicting no change", "least_change_taken_as_resolved": "7%"}, "dielectric constant κ": {"bar": "missed, with an error in a change of 37% (45% among films), against a bar of 15% and 90% for predicting no change", "least_change_taken_as_resolved": "45%"}, "Tauc gap": {"bar": "missed, with an error in a change of 23%, against a bar of 9% and 39% for predicting no change", "least_change_taken_as_resolved": "26%"}, "mean bond length": {"bar": "missed, with an error in a change of 2.7% among films, against a bar of 2% and 22% for predicting no change", "least_change_taken_as_resolved": "4%"}, "mean coordination number": {"bar": "missed, with an error in a change of 13% (15% among films), against a bar of 10% and 69% for predicting no change", "least_change_taken_as_resolved": "17%"}}}, "density_g_per_cm3": {"mean": 3.771, "standard_error": 0.059, "cells": 6}, "youngs_modulus_gpa": {"mean": 76.785, "standard_error": 4.117, "cells": 6}, "refractive_index": {"mean": 1.696, "standard_error": 0.008, "cells": 4}, "static_dielectric_constant": {"mean": 8.754, "standard_error": 0.315, "cells": 4}, "tauc_gap_ev": {"mean": 5.545, "standard_error": 0.155, "cells": 4}, "mean_coordination": {"mean": 4.511, "standard_error": 0.04, "cells": 6}, "mean_bond_length_angstrom": {"mean": 1.925, "standard_error": 0.009, "cells": 6}, "formation_energy_ev_per_atom": {"mean": -2.826, "standard_error": 0.015, "cells": 6}, "reuss_lower_bound_on_youngs_modulus_gpa": 71.13, "neighbours": {"La": {"O": {"number": 7.206, "median_distance_angstrom": 2.508}}, "O": {"La": {"number": 0.652, "median_distance_angstrom": 2.508}, "Si": {"number": 1.41, "median_distance_angstrom": 1.627}, "Zn": {"number": 0.662, "median_distance_angstrom": 1.986}}, "Si": {"O": {"number": 4.015, "median_distance_angstrom": 1.627}}, "Zn": {"O": {"number": 4.082, "median_distance_angstrom": 1.986}}}, "spectrum": {"note": "Near and below the gap it includes the defect states that so fast a quench leaves.", "photon_energy_ev": [4.5, 5.0, 5.5, 6.0, 6.5, 7.0, 7.5, 8.0, 8.5], "epsilon_2": [0.0, 0.002, 0.045, 0.112, 0.237, 0.407, 0.743, 1.217, 1.674]}, "notes_on_the_results": {"remarks": ["HSE06's highest filled and lowest empty levels at Γ, which may be a defect's, lie 5.12, 5.47, 5.01, 5.21 eV apart in the cells. It puts the six levels on each side of the gap 1.29 eV further apart, on average, than r²SCAN+U does.", "Tauc's line is fitted to the cells' mean r²SCAN+U spectrum of independent electrons, raised by that much, where α is 30,000 to 200,000 cm⁻¹. α first reaches 10,000 cm⁻¹ at 5.75 eV and 100,000 cm⁻¹ at 7.20 eV.", "The cells' own indices are 1.694, 1.700, 1.715, 1.674, and those cells' mean density is 3.849 g/cm³."]}, "run_times": ["melt and quench on the learned potential PET-MAD-S 1.6 (with VASP's single points, to correct its pressure), 6 runs (96 to 103 atoms): 3,936 to 5,872 s each on 4 vCPUs (AMD EPYC, Intel Xeon).", "r²SCAN+rVV10 relaxation in VASP, 6 runs (96 to 103 atoms): 492 to 4,554 s each on 16 vCPUs (AMD EPYC, Intel Xeon).", "r²SCAN response to a field in VASP, 4 runs (101 to 103 atoms): 2,006 to 3,268 s each on 16 vCPUs (AMD EPYC).", "r²SCAN+rVV10 force constants in VASP, 4 runs (101 to 103 atoms): 1,185 to 1,958 s each on 16 vCPUs (AMD EPYC, Intel Xeon).", "r²SCAN+rVV10 elastic constants in VASP, 6 runs (96 to 103 atoms): 1,819 to 4,807 s each on 16 vCPUs (AMD EPYC, Intel Xeon).", "HSE06 levels in VASP, 4 runs (101 to 103 atoms): 179 to 269 s each on 16 vCPUs (AMD EPYC, Intel Xeon).", "r²SCAN response to a field in VASP (again, by damped steps, as the Born charges had missed their sum rule) (101 atoms): 2,426 s on 16 vCPUs (Intel Xeon).", "r²SCAN+U levels in VASP, 4 runs (101 to 103 atoms): 219 to 252 s each on 4 vCPUs (AMD EPYC, Intel Xeon).", "r²SCAN+U optical spectrum in VASP, 4 runs (101 to 103 atoms): 690 to 769 s each on 16 vCPUs (AMD EPYC)."]}